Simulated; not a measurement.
{"formula": "Sc2OsZn", "space_group": "P4/mmm", "property": "Bader charges", "method": {"name": "r²SCAN, with Bader's analysis of the density", "program": "our DFT code", "known_error": "In our tests on over 100 crystals, our DFT code's and VASP's mean charges of an element differed by 0.01 e in the median, and by about 0.3 e at most, in perchlorates, where our DFT code's match a calculation with all the electrons."}, "notes": ["A Bader charge is not an oxidation state: in a salt it's usually smaller, and in an alloy it also counts how the atoms share the space.", "Our own script averages the atoms' charges, and gives any maximum of the density on a bond between two like atoms of a non-metal or metalloid to those atoms.", "Electrons between the atoms, as in an electride, count as an atom's unless the density has a maximum there.", "The values leave out spin–orbit coupling."], "caution": "The crystal's structure or ground state is in some doubt; see the notes after the results.", "values": {"mean_charges_e": {"Sc": 1.52, "Os": -1.98, "Zn": -1.05}, "mean_basin_volumes_Å3": {"Sc": 10.7, "Os": 26.1, "Zn": 22.7}}, "structure": {"cell": {"a": 3.272, "c": 6.563}, "sites": [["Sc", "2g", 0, 0, 0.2315], ["Os", "1c", 0.5, 0.5, 0], ["Zn", "1d", 0.5, 0.5, 0.5]], "relaxed_in": "r²SCAN", "starting_structure": "a calculated one from the Open Quantum Materials Database"}, "ground_state": {"method": "r²SCAN", "program": "our DFT code", "energy_above_hull_meV_per_atom": 0, "magnetic_order": "none"}, "notes_on_the_results": {"notes": ["The remaining notes are on the crystal's structure and ground state.", "Learned potentials relaxed some other structures of this formula and put them higher, and DFT didn't calculate them, so one may still be lower."]}, "run_times": {"this_property": ["Our DFT code, r²SCAN single point with Bader charges (4 atoms, 2,800 k-points): 17 s on 4 vCPUs (Intel Xeon)."]}}